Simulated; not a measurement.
{"formula": "BaSrSn", "space_group": "Pnma", "property": "Bader charges", "method": {"name": "r²SCAN, with Bader's analysis of the density", "program": "our DFT code", "known_error": "In our tests on over 100 crystals, our DFT code's and VASP's mean charges of an element differed by 0.01 e in the median, and by about 0.3 e at most, in perchlorates, where our DFT code's match a calculation with all the electrons."}, "notes": ["A Bader charge is not an oxidation state: in a salt it's usually smaller, and in an alloy it also counts how the atoms share the space.", "Our own script averages the atoms' charges, and gives any maximum of the density on a bond between two like atoms of a non-metal or metalloid to those atoms.", "The values leave out spin–orbit coupling."], "caution": "The crystal's structure or ground state is in some doubt; see the notes after the results.", "structure": {"cell": {"a": 8.239, "b": 5.645, "c": 10.618}, "sites": [["Ba", "4c", 0.1676, 0.25, 0.0782], ["Sr", "4c", 0.0168, 0.25, 0.6801], ["Sn", "4c", 0.2336, 0.25, 0.3985]], "relaxed_in": "r²SCAN", "starting_structure": "a calculated one from the Open Quantum Materials Database"}, "values": {"mean_charges_e": {"Ba": 1.07, "Sr": 1.28, "Sn": -2.35}, "mean_basin_volumes_Å3": {"Ba": 33.0, "Sr": 25.9, "Sn": 64.5}}, "ground_state": {"method": "r²SCAN", "program": "our DFT code", "energy_above_hull_meV_per_atom": 73, "magnetic_order": "none"}, "notes_on_the_results": {"notes": ["The remaining notes are on the crystal's structure and ground state.", "The crystal lies 73 meV per atom above another structure of this formula, one built by analogy with a form of BaCaSn, in space group Pnma too but with its atoms arranged differently.", "In r²SCAN, a gap as narrow as this crystal's is often half the real one, or less."]}, "run_times": {"this_property": ["Our DFT code, r²SCAN single point with Bader charges (12 atoms, 90 k-points): 30 s on 4 vCPUs (AMD EPYC)."]}}